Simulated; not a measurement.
{"formula": "CaMgCu10", "space_group": "Pmmm", "property": "optical response and colour of a metal", "method": {"name": "r²SCAN", "program": "dft", "known_error": "In our tests on 21 metals, its reflectance near 633 nm missed the measured one by 4 percentage points in the median, but by 19 to 28 in copper, TiN and AuAl₂, and in an earlier test by 38 in VN."}, "notes": ["The spectrum is that of independent particles, without local fields or spin–orbit coupling. The free electrons' damping isn't calculated, but taken as 0.1 eV. The transitions between bands are smeared by 0.1 eV, and their lifetimes, which would smooth peaks and dips, are left out.", "A reflectance is a flat surface's at normal incidence, and the colour is that of its mirror reflection in daylight. They and ε are means over polarisations. The film is free-standing and has that mean ε, and the sunlight is AM1.5G. The sphere is far smaller than the wavelength, and a value for a range is a mean over photon energy.", "r²SCAN puts the filled d bands of Cu too high, so any transitions from them begin too low, in a true metal by some tenths of an eV.", "The lowest plasmon is taken as the first energy at which ε₁ rises through zero with an ε₂ under 2, or under 5 if that zero is sharp. The strongest peak of energy loss can lie far higher."], "values": {"unscreened_plasma_energy_of_free_electrons_eV": 5.95, "least_unscreened_plasma_energy_over_polarisations_eV": 5.2, "polarisation_of_plasmon_and_onset": "along a", "lowest_plasmon_eV": 7.84, "interband_onset_eV": null, "reflectance_percent": {"450 nm": 59, "550 nm": 67, "633 nm": 73, "650 nm": 75}, "permittivity_at_633_nm": {"ε1": -13, "ε2": 10}, "interband_ε2": {"0.5 eV": 99, "0.75 eV": 33, "1 eV": 25, "1.25 eV": 27, "1.5 eV": 15, "2 eV": 9.6, "3 eV": 7.6, "5 eV": 3.8}, "plasmonic_quality_−ε1/ε2_at_633_nm": 1.2, "colour_CIELAB": {"L*": 85, "a*": 3, "b*": 7, "C*": 7}, "sunlight_absorbed_by_an_opaque_piece_percent": 25, "daylight_through_a_10_nm_film_percent": 37, "width_of_hyperbolic_range_eV": 0.0, "absorption_of_a_small_sphere_in_water_um2_per_um3": {"400 to 700 nm": 24, "700 to 1350 nm": 2.9}, "mean_interband_ε2_from_800_to_2500_nm": 33}, "structure": {"cell": {"a": 4.031, "b": 4.93, "c": 8.539}, "sites": [["Ca", "1a", 0, 0, 0], ["Mg", "1g", 0, 0.5, 0.5], ["Cu", "1d", 0.5, 0, 0.5], ["Cu", "1f", 0.5, 0.5, 0], ["Cu", "2q", 0, 0, 0.3429], ["Cu", "2r", 0, 0.5, 0.1796], ["Cu", "4v", 0.5, 0.2519, 0.2552]], "relaxed_in": "r²SCAN", "starting_structure": "a calculated one from the Alexandria database"}, "ground_state": {"method": "r²SCAN", "program": "dft", "energy_above_hull_meV_per_atom": 28, "magnetic_order": "none"}, "notes_on_the_results": {"notes": ["The free electrons' plasma energy is 5.95 eV (7.1 along a, 5.2 along b and 5.4 along c). The plasmon is given for light polarised along a, where the crystal conducts best. With the transitions between bands, the lowest plasmon lies at 7.84 eV, where that polarisation's ε₁ rises through zero and ε₂, with the free electrons' part, is 1.7. By axis, the lowest plasmons are: 7.84 eV along a, none under 8 eV along b and none under 8 eV along c.", "For light polarised along a, the ε₂ of the transitions between bands is already over 1 at 0.3 eV, the lowest energy that is looked at, so no onset is given. A clear window, in which it stays under 1 just above the plasmon, is looked for only where the plasmon lies under 5 eV.", "At 633 nm, depending on the polarisation, it reflects 76% along a, 72% along b and 72% along c, a contrast of 5 points by the unrounded values.", "The absorption of a small sphere of it in water has no strong, clear peak between 0.5 and 5 eV, but rises to 116 μm² per μm³ by 5 eV. The sphere's plasmon needs ε₁ near −3.5 and a small ε₂.", "From 7.84 eV to 8 eV, the highest that is looked at, ε₁ is negative for one polarisation and positive for another. But to count as hyperbolic it has to be larger in size than ε₂ in both, and no such range is 0.05 eV wide. Within that stretch it comes nearest at 7.99 eV, where ε is 0.10 + 1.7i along a, −0.31 + 2.1i along b and −0.21 + 2.0i along c."]}, "run_times": {"this_property": ["r²SCAN single point with independent-particle optics (12 atoms, 360 k-points, 180-point k-mesh for the optics, 166 bands, k·p interpolation between the k-points): 2.3 min on 4 vCPUs (AMD EPYC)."]}}